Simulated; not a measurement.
{"formula": "CoZnSn", "space_group": "Cmcm", "property": "magnetic ordering temperature, exchange couplings and magnons", "method": {"name": "r²SCAN linear response, with a classical Monte Carlo", "program": "The DFT code and UppASD 6.0.2"}, "notes": ["The spins are turned slightly, with all the electrons free to relax, and the energy is mapped on E = −Σ J e·e over pairs of unit vectors, so a positive J favours parallel spins.", "The model leaves out anisotropy, which can hold a collinear order against a small gain.", "The Curie–Weiss temperature is much rougher than an ordering temperature, and can have the wrong sign where couplings compete.", "A coupling's neighbours are the number of such pairs that an atom of its first site has, on average.", "The values leave out spin–orbit coupling.", "The remaining notes are on the crystal's structure and ground state.", "r²SCAN puts the magnetic metals Cr, Fe and Co too low in energy beside many of their compounds, so one that has been made can seem unstable, most of all where that element is among its competing phases. r²SCAN puts grey tin, the reference for Sn, about 0.1 eV per atom too far below white tin, the metal (against the real difference in Mehl et al., arXiv:2010.07168). So a metal's formation energy can be about 0.1 eV too high for each Sn atom, as our fit to measured intermetallics also finds, with a wide scatter. That changes its energy above the hull only where elemental Sn is a competing phase.", "r²SCAN can give a metal moments that are too large, or that the real one lacks, and can choose the wrong order."], "caution": "Some of these results are doubtful; see the notes after them.", "values": {"neel_temperature_K": null, "mean_field_temperature_K": null, "curie_weiss_temperature_K": -307, "model_keeps_the_order": false, "magnon_bandwidth_meV": null, "mean_spins_with_what_they_induce_μB": {"Co": 0.74}, "chief_couplings": [{"pair": "Co–Co", "distance_Å": 3.03, "neighbours": 2, "spins": "opposed", "J_meV": -20.5}, {"pair": "Co–Co", "distance_Å": 3.9, "neighbours": 2, "spins": "opposed", "J_meV": -13.2}, {"pair": "Co–Co", "distance_Å": 4.4, "neighbours": 4, "spins": "half opposed", "J_meV": -7.4}, {"pair": "Co–Co", "distance_Å": 4.94, "neighbours": 4, "spins": "parallel", "J_meV": 1.9}, {"pair": "Co–Co", "distance_Å": 4.95, "neighbours": 2, "spins": "parallel", "J_meV": -1.6}, {"pair": "Co–Co", "distance_Å": 4.95, "neighbours": 2, "spins": "opposed", "J_meV": -0.7}, {"pair": "Co–Co", "distance_Å": 5.18, "neighbours": 2, "spins": "parallel", "J_meV": 5.3}, {"pair": "Co–Co", "distance_Å": 7.79, "neighbours": 2, "spins": "parallel", "J_meV": 3.5}]}, "structure": {"cell": {"a": 3.896, "b": 9.106, "c": 5.175}, "sites": [["Co", "4c", 0, 0.4132, 0.25], ["Zn", "4a", 0, 0, 0], ["Sn", "4c", 0, 0.7049, 0.25]], "relaxed_in": "r²SCAN", "starting_structure": "a calculated one from the Alexandria database"}, "ground_state": {"method": "r²SCAN", "program": "dft", "energy_above_hull_meV_per_atom": 88, "magnetic_order": "antiferromagnetic"}, "notes_on_the_results": {"notes": ["In this calculation it is a metal.", "All of one atom's couplings add up to: Co +102 meV. In such a sum each counts as positive where it favours this order. The model fades them out between 12 and 24 Å, and each sum is of the faded ones, though the chief couplings are given whole. Pairs that the crystal's symmetry relates have different couplings in this order, which no Heisenberg model on a rigid lattice would give. The couplings are therefore averaged for all but the magnons, and then add up to: Co +99.6 meV. In the model, parallel spins lie 89 meV per spin above this order, with the structure held.", "Cooled in UppASD, the model ends in a spiral or canted state, 1.1 meV per spin below this order. That gain is 2.2% of the cooled state's energy. In that state the Co–Co pairs at 4.40 Å that are parallel in this order have a mean cosine of −0.11, and the Co–Co pairs at 4.40 Å that are opposed in this order have a mean cosine of 0.00.", "In a classical Monte Carlo (UppASD) the cooled state orders at 257 K, against 392 K in mean field. Since that state isn't the collinear order that was calculated, neither of its temperatures is given as a value. Couplings from small turns may not hold so far from the calculated order, so they suggest only that turning some spins would lower it. Moments this small change their size as they turn, which the model leaves out, so the temperatures may be wrong by a factor of two or more.", "The response is on a k-mesh of 490 points, with a smearing of 0.1 eV.", "A metal's distant couplings converge slowly. In our test on 142 metals of up to 16 atoms, by the force theorem, a k-mesh 1.5 times as fine, with the couplings faded out by 36 Å, changed the mean-field temperature by a median 1%. It changed those stiffnesses and magnon speeds that we would give as values by a median 3%, and one in ten by over 14%, and it reversed the order's stability against small turns in 9 of the metals."]}, "run_times": {"this_property": ["r²SCAN single point (12 atoms, 90 k-points, spin-polarised, light settings): 16 s on 4 vCPUs (AMD EPYC).", "r²SCAN single point with exchange couplings (12 atoms, 490 k-points, spin-polarised): 11 min on 16 vCPUs (Intel Xeon).", "UppASD, classical Heisenberg Monte Carlo temperature scan with the model's ground state and spin waves (4 spins and 2,540 couplings per cell, supercells of some thousands of spins): 15 min on 4 vCPUs (AMD EPYC).", "Together these used 4.0 vCPU-hours."]}}